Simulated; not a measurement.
{"subject": "Segregation of S to the coincidence interface of Rh(111) with β-Si3N4(0001)", "series": ["Guests at the coincidence interface of Rh(111) with β-Si3N4(0001), in which the guest changes", "S at the interfaces of Rh (fcc), in which the other material or the faces that meet changes"], "method": "Plane-wave PAW r²SCAN, at a cutoff of 510 eV, with no spin–orbit coupling, zero-point energy or entropy. The periodic cell has 293 sites and one guest for every 1.56 nm² of the interface, 13.4 Å from its images. Its size is fixed, and its second interface, whose atoms are held, is 10.7 Å away across the Rh. The learned potential PET-MAD proposed forms at the interface from 84 starts. r²SCAN relaxed 7 of those forms, mostly the likeliest to be lowest. The perfect crystal, in a cell of 108 sites, was searched likewise. The starts had the guest both on sites and in holes, and an atom that it replaces goes to the perfect crystal. A guest beside a vacancy wasn't tried, and a large one may lie lower there. Nor was it tried on the sites of the Si3N4 or inside that, where it may lie lower. Relaxations ran to 0.015 eV/Å, looser than the program's default, on 2 k-points with a Gaussian smearing of 0.25 eV. Each energy is a single point on 19 k-points, at a smearing of 0.15 eV, with a search for lower electronic states, extrapolated to no smearing. In those the program solves a few k-points and interpolates to the rest, which isn't its default, and the search's trials take a coarser mesh. The other cells' meshes are about as dense. The other methods are such single points on r²SCAN's lowest structures, scaled to their own volume of Rh: PBEsol (480 eV, lengths × 0.9943) and RPBE (480 eV, lengths × 1.0142). Neighbours are an element's atoms up to 1.25 times as far as its nearest. A segregation energy is a form's energy less that of the guest's lowest form in the perfect crystal, so a negative one means that the interface binds it. Whether the guest would dissolve or precipitate isn't tested.", "known_errors": "In our tests on 6 cases at interfaces, twice the area moved the lowest segregation energy by 0.04 eV on average (8% of the mean size, and at most 0.11 eV), and the change in the work of separation by 0.07 eV on average (8% of the mean size, and at most 0.18 eV). Harder searches on other potentials found a form over 0.05 eV lower, in the bulk or at the interface, in none of 20 random cases, and on the faces in 4 of 20. None of those tests had a compound wire or SiO2. ", "lab_check": "Too few measurements could be compared to pass or fail our segregation energies at interfaces. Against the only one, a loosely measured enthalpy at Al's interface with Al₂O₃, r²SCAN bound the guest too weakly, by 57% of the measured size.", "clean_interface": {"method": "r²SCAN", "surface_cells_of_wire_and_partner": [25, 3], "angle_between_their_shortest_lattice_vectors_deg": 30.0, "wire_strain_percent": 0, "partner_principal_strains_percent": [2.0, 2.0], "wire_thickness_A": 10.7, "partner_thickness_A": 12.0, "wire_atoms_in_a_full_layer": 25, "wire_atoms_added_at_the_interface": 0, "wires_outer_layers": [{"atoms": 25, "spacing_from_the_partners_first_layer_A": 1.95}], "pairs_across_the_interface": {"Rh-N": {"shortest_A": 2.08, "within_2.56_A": {"pairs_per_nm2": 11.5, "mean_A": 2.2}}, "Rh-Si": {"shortest_A": 2.26, "within_3.04_A": {"pairs_per_nm2": 19.2, "mean_A": 2.67}}}, "work_of_separation_J_m2": 2.5, "work_of_parting_one_layer_within_the_wire_J_m2": 3.88, "found_by": "learned potentials' searches over translations and the number of the wire's atoms, with the lowest forms relaxed in r²SCAN. The orientation and termination were chosen, and the interface was kept sharp."}, "in_the_perfect_crystal": [{"form": "in place of Rh", "r²SCAN": {"site_without_the_guest": {"neighbours": "12 Rh at a mean 2.69 Å", "Voronoi_volume_A3": 13.7}, "guest_off_that_site_A": 0.58, "guest_to_neighbours_A": {"Rh": [2.33, 2.33, 2.34, 2.34, 2.76, 2.76, 2.77, 2.77]}, "guest_Voronoi_volume_A3": 13.6, "largest_move_of_the_host_A": 0.03, "guest_Bader_charge_e": -0.33}}, {"form": "interstitial", "r²SCAN": {"nearest_site_of_the_clean_cell_A": 1.9, "guest_to_neighbours_A": {"Rh": [2.13, 2.13, 2.13, 2.13, 2.13, 2.13]}, "guest_Voronoi_volume_A3": 9.7, "largest_move_of_the_host_A": 0.23, "guest_Bader_charge_e": -0.2, "above_the_lowest_eV": 0.86}}], "at_the_interface": [{"form": "in place of Rh, 1.1 Å from the plane", "such_places_per_nm2": 0.64, "r²SCAN": {"site_without_the_guest": {"neighbours": "9 Rh at a mean 2.64 Å and 4 N at a mean 3.22 Å", "Voronoi_volume_A3": 15.1}, "guest_to_neighbours_A": {"Rh": [2.37, 2.38, 2.38, 2.43, 2.43, 2.44, 2.94, 2.95, 2.95]}, "guest_Voronoi_volume_A3": 13.9, "largest_move_of_the_host_A": 0.24, "guest_Bader_charge_e": -0.36, "segregation_energy_eV": -2.07}}, {"form": "in place of Rh, 1.0 Å from the plane (the roomiest site)", "such_places_per_nm2": 1.92, "r²SCAN": {"site_without_the_guest": {"neighbours": "9 Rh at a mean 2.67 Å, 2 Si at a mean 3.23 Å and 5 N at a mean 3.43 Å", "Voronoi_volume_A3": 15.2}, "guest_off_that_site_A": 0.57, "guest_to_neighbours_A": {"Rh": [2.25, 2.37, 2.44, 2.46, 2.54, 2.65, 2.81]}, "guest_Voronoi_volume_A3": 15.0, "largest_move_of_the_host_A": 0.11, "guest_Bader_charge_e": -0.36, "segregation_energy_eV": -1.44}}, {"form": "in place of Rh, 1.4 Å from the plane", "such_places_per_nm2": 1.92, "r²SCAN": {"site_without_the_guest": {"neighbours": "1 N at a mean 2.47 Å, 1 Si at a mean 2.49 Å and 9 Rh at a mean 2.71 Å", "Voronoi_volume_A3": 15.0}, "guest_off_that_site_A": 0.7, "guest_to_neighbours_A": {"Rh": [2.25, 2.37, 2.41, 2.45, 2.49, 2.59]}, "guest_Voronoi_volume_A3": 14.8, "largest_move_of_the_host_A": 0.14, "guest_Bader_charge_e": -0.35, "segregation_energy_eV": -1.21}}, {"form": "in place of Rh, 1.4 Å from the plane", "such_places_per_nm2": 1.92, "r²SCAN": {"site_without_the_guest": {"neighbours": "2 N at a mean 2.55 Å, 2 Si at a mean 2.60 Å and 9 Rh at a mean 2.74 Å", "Voronoi_volume_A3": 13.5}, "guest_off_that_site_A": 0.63, "guest_to_neighbours_A": {"Rh": [2.26, 2.27, 2.29, 2.32, 2.6, 2.82], "Si": [2.92, 3.31], "N": [3.0, 3.15]}, "guest_Voronoi_volume_A3": 13.3, "largest_move_of_the_host_A": 0.34, "guest_Bader_charge_e": -0.31, "segregation_energy_eV": -1.01}}, {"form": "in place of Rh, 0.5 Å from the plane (the tightest site)", "such_places_per_nm2": 1.92, "r²SCAN": {"site_without_the_guest": {"neighbours": "1 N at a mean 2.08 Å, 1 Si at a mean 2.40 Å and 9 Rh at a mean 2.69 Å", "Voronoi_volume_A3": 12.8}, "guest_off_that_site_A": 1.04, "guest_to_neighbours_A": {"N": [1.67], "Rh": [2.15, 2.25, 2.31]}, "guest_Voronoi_volume_A3": 12.8, "largest_move_of_the_host_A": 0.61, "guest_Bader_charge_e": 0.33, "segregation_energy_eV": -0.81}}, {"form": "interstitial, 1.7 Å from the plane", "such_places_per_nm2": 1.92, "r²SCAN": {"nearest_site_of_the_clean_cell_A": 1.44, "guest_to_neighbours_A": {"Rh": [2.14, 2.15, 2.19, 2.21, 2.24, 2.44]}, "guest_Voronoi_volume_A3": 11.1, "largest_move_of_the_host_A": 0.88, "guest_Bader_charge_e": -0.29, "segregation_energy_eV": -0.76}}], "lowest_form": {"segregation_energy_eV": {"r²SCAN": -2.07, "PBEsol": -2.1, "RPBE": -1.86}, "agreement": "The methods agree on the sign. In r²SCAN, PBEsol and RPBE the interface binds the guest. They span 0.24 eV, or 11% of the largest."}, "cohesion": {"method": "The cell is parted between its two materials by 13 Å of vacuum, with a dipole correction, and relaxed. The change in the work of separation is the guest's energy on the faces less that in its lowest form at the interface (Rice and Wang's measure), so a positive one strengthens it and a negative one embrittles it. This is ideal brittle parting, with no plasticity, and it matters only as far as the guest gathers there. r²SCAN relaxed 5 of the potential's forms on the faces. The two materials stay joined at the cell's second interface.", "lab_check": "This sort missed its lab check, of the sign of a guest's effect on adhesion. With the guest in the lowest form that counted on either face, r²SCAN (in some cases r²SCAN+rVV10) had the right sign in 12 of 13 cases where it lowers a measured adhesion, and in 6 of 11 where it raises one (3 of 11 before we found values on oxides' faces unsound, and stopped counting them). With the guest kept on the wire's face those were 9 of 13 and 9 of 11. Most of the measurements are loose, and a bare face can be far more reactive than a real one.", "doubts": ["Some of these results are doubtful; see the notes after them."], "with_the_guest_on_the_face_of_the_wire": {"form": "added, 1.7 Å beyond the outermost plane of the face of Rh", "r²SCAN": {"guest_to_neighbours_A": {"Rh": [2.24, 2.25, 2.25]}, "largest_move_of_the_host_A": 0.1, "guest_Bader_charge_e": -0.3, "change_in_work_function_eV": 0.03, "segregation_energy_eV": -3.51}, "change_in_work_of_separation_eV_per_guest": {"r²SCAN": -1.44, "PBEsol": -1.34, "RPBE": -1.45}, "at_this_coverage": {"r²SCAN": {"J_m2": -0.15, "percent_of_the_clean_work": -5.9}}, "agreement": "The methods agree on the sign. In r²SCAN, PBEsol and RPBE it lowers the work of separation of the interface. They span 0.11 eV, or 8% of the largest."}, "with_the_guest_on_the_face_of_the_other_material": {"form": "added, 1.1 Å beyond the outermost plane of the face of Si3N4", "r²SCAN": {"guest_to_neighbours_A": {"N": [1.77], "Si": [2.26]}, "largest_move_of_the_host_A": 0.4, "guest_Bader_charge_e": -0.25, "change_in_work_function_eV": 0.0, "segregation_energy_eV": -1.33}, "change_in_work_of_separation_eV_per_guest": {"r²SCAN": 0.74, "PBEsol": 0.74, "RPBE": 0.58}, "at_this_coverage": {"r²SCAN": {"J_m2": 0.08, "percent_of_the_clean_work": 3.0}}, "agreement": "The methods agree on the sign. In r²SCAN, PBEsol and RPBE it raises the work of this parting, which isn't the easiest. They span 0.16 eV, or 22% of the largest."}, "notes_on_the_results": {"doubts": ["In r²SCAN, on the faces, the cell without the guest is magnetic, which may be an artefact.", "So its faces are metastable, and the value of a guest that disturbs them is unsure by up to about 0.7 eV.", "The bare Si3N4 is rough and soft. "]}}, "structure": {"about": "The lowest form at the interface, relaxed in r²SCAN, in Å, from the guest outwards. The interface is normal to z.", "cell": [[13.437, 0.0, 0.0], [-6.718, 11.637, 0.0], [0.0, 0.0, 22.73]], "atoms": "S 0.00 0.00 0.00; Rh 1.19 -1.98 0.55; Rh -2.31 -0.05 0.55; Rh 1.10 2.03 0.55; Rh -0.02 -1.57 -1.85; Rh 1.36 0.78 -1.86; Rh -1.37 0.80 -1.86; Rh 2.89 0.06 0.54; Rh -1.51 2.48 0.54; Rh -1.40 -2.54 0.55; N 2.23 1.11 2.25; N -2.09 1.39 2.25; N -0.17 -2.50 2.25; Rh 2.69 -1.53 -1.73; Rh -2.68 -1.57 -1.73; Rh -0.03 3.10 -1.74; N -0.01 0.00 3.60; Si 1.71 0.21 3.67; Si -0.68 -1.59 3.67; Si -1.05 1.39 3.67; Rh 1.35 -0.79 -4.01; Rh -1.37 -0.77 -4.01; Rh 0.01 1.57 -4.01; Si 2.83 -2.28 2.33; Si -3.39 -1.31 2.33; Si 0.55 3.59 2.33; Rh 1.30 -3.85 -1.94; Rh 2.68 3.06 -1.94; Rh -3.99 0.80 -1.93; Rh 4.04 0.76 -1.89; Rh -1.38 -3.88 -1.89; Rh -2.69 3.13 -1.89; N 2.39 -1.40 3.76; N 0.01 2.77 3.76; N -2.41 -1.37 3.76; Rh -0.05 -4.72 0.15; Rh 4.11 2.32 0.15; Rh -4.08 2.41 0.16; Si 3.35 2.46 2.28; Si 0.45 -4.14 2.29; Si -3.81 1.68 2.28; Rh -0.15 4.75 0.35; Rh 4.19 -2.25 0.35; Rh -4.06 -2.50 0.35; Rh 2.59 -4.39 0.27; Rh -5.10 -0.05 0.27; Rh 2.50 4.45 0.27; Rh -0.03 -3.09 -4.09; Rh 2.69 1.54 -4.09; N 2.23 -3.98 2.35; N 2.33 3.92 2.35; Rh -2.68 1.57 -4.09; N -4.57 0.06 2.35; Rh 5.50 0.03 0.45; Rh -2.73 -4.78 0.44; Rh -2.78 4.76 0.43; N 4.52 -2.50 2.37; N -0.10 5.17 2.37; N -4.44 -2.66 2.37; N 2.24 1.04 5.13; N -0.23 -2.46 5.13; N -2.02 1.43 5.13; Rh 2.70 -3.08 -4.03; Rh -4.03 -0.80 -4.03; Rh 1.31 3.89 -4.03; Rh 4.03 -0.78 -4.04; Rh -2.71 -3.10 -4.05; Rh -1.35 3.89 -4.04; Rh 4.03 -3.82 -1.86; Rh 1.29 5.41 -1.86; Rh -5.34 -1.57 -1.86; Rh 5.41 -1.50 -1.83; Rh -4.02 -3.94 -1.83; Rh -1.42 5.45 -1.83; Rh -0.01 0.00 -6.15; N 4.27 2.46 3.75; N -0.02 -4.93 3.75; N -4.27 2.48 3.75; Si 2.95 -2.26 5.16; Si 0.48 3.69 5.16; Si -3.45 -1.42 5.16; Rh -5.42 3.14 -1.90; N -0.01 0.00 6.56; Si 3.26 2.47 5.17; Si 0.49 -4.06 5.17; Si -3.77 1.60 5.17; Si 3.33 -5.39 2.29; Si 2.99 5.58 2.29; Si -6.33 -0.20 2.29; Rh 1.38 -2.32 -6.20; Rh -2.71 -0.04 -6.20; Rh 1.31 2.37 -6.20; Si 1.74 0.19 6.57; Si -0.71 -1.61 6.57; Si -1.05 1.42 6.57; N 2.24 -3.88 5.13; N 2.23 3.89 5.13; Rh 2.70 0.00 -6.26; N -4.49 -0.01 5.13; Rh -1.36 -2.34 -6.26; Rh -1.36 2.35 -6.26; Rh 5.37 1.55 -4.06; Rh -1.35 -5.42 -4.06; Rh 1.34 -5.43 -4.07; Rh -4.04 3.89 -4.06; Rh 4.03 3.89 -4.07; Rh -5.39 1.56 -4.07; N -4.43 4.87 2.26; Rh -6.67 0.80 -1.84; Rh 5.33 -4.60 0.30; Rh -4.08 5.47 -1.84; Rh -6.68 2.35 0.44; Si 5.63 -2.49 3.65; Rh 6.78 -2.32 0.30; Rh -5.42 4.69 0.45; N 2.47 -1.41 6.60; N -0.02 2.85 6.60; N -2.47 -1.43 6.60; N 4.69 -2.45 5.14; N -0.23 5.30 5.14; N -4.48 -2.84 5.14; Si -4.98 4.05 3.68; Rh 5.37 -3.08 -4.07; N -7.02 1.39 2.25; N 6.64 -1.05 3.72; Rh 0.00 -4.63 -6.24; Rh 4.01 2.32 -6.24; Rh -4.02 2.32 -6.24; N 4.30 -5.35 3.72; Rh 4.01 -5.42 -4.03; Rh 4.04 -2.34 -6.33; Rh 0.01 4.68 -6.33; Rh -4.06 -2.32 -6.34; Rh 6.73 -0.76 -4.03; Rh 6.71 -3.87 -1.89; Si 3.28 -5.31 5.15; Si 2.95 5.50 5.15; Si -6.25 -0.19 5.15; Rh 5.36 0.01 -6.22; Rh -2.68 -4.65 -6.22; Rh -2.69 4.65 -6.22; Rh 2.70 -4.64 -6.22; Rh -5.38 -0.02 -6.22; Rh 2.66 4.67 -6.23; N 4.25 2.45 6.61; N -0.02 -4.91 6.61; N -4.25 2.47 6.61; N 2.25 1.03 8.02; N -0.24 -2.47 8.02; N -2.03 1.45 8.02; N -4.48 4.91 5.13; Rh 0.02 -1.56 -8.31; Rh 1.33 0.81 -8.31; Rh -1.37 0.76 -8.31; N 6.71 -3.88 3.58; N -6.72 3.88 3.63; Si -7.45 2.28 3.68; N -6.96 1.42 5.13; Rh -6.73 3.88 -4.15; Rh -8.03 3.13 -1.90; Rh -6.73 5.39 -1.90; Si 2.94 -2.27 8.04; Si 0.49 3.69 8.04; Si -3.45 -1.42 8.04; Si 6.05 -5.51 3.65; Si 5.67 -2.46 6.57; Rh 2.68 -1.57 -8.49; Rh -2.71 -1.53 -8.49; Si 0.48 -4.07 8.06; Si 3.28 2.46 8.06; Rh 0.02 3.12 -8.49; Si -3.78 1.62 8.06; Si -4.98 4.07 6.58; N 2.23 -3.88 8.06; N 2.24 3.88 8.06; N -4.49 0.01 8.06; Rh 1.40 -3.84 -8.36; Rh -8.08 4.61 0.45; Rh 2.63 3.15 -8.36; Rh 8.03 -4.72 0.31; Rh -4.04 0.71 -8.36; Rh 5.36 -4.66 -6.23; Rh 6.71 -2.31 -6.23; N 6.70 -1.03 6.60; Rh -5.35 4.65 -6.28; N -0.01 0.00 9.47; N 4.25 -5.32 6.60; Rh -6.75 2.31 -6.28; Rh 6.69 -5.43 -4.07; Rh 8.06 -3.11 -4.07; Rh 3.97 0.88 -8.66; Rh -1.23 -3.88 -8.66; Rh -2.75 3.01 -8.66; N 4.70 -2.44 8.02; N -4.47 -2.85 8.02; Si 1.75 0.19 9.45; N -0.24 5.30 8.02; Si -0.72 -1.61 9.45; Si -1.04 1.43 9.45; N 2.46 -1.42 9.47; N -2.47 -1.42 9.47; N -0.01 2.85 9.47; Si 8.46 -3.64 3.65; Rh 5.29 -1.50 -8.41; Rh -3.95 -3.82 -8.41; Rh -1.35 5.34 -8.41; Si -7.74 5.30 3.68; N 6.71 -3.88 6.56; Si 3.27 -5.29 8.05; N -6.72 3.88 6.57; Si 2.94 5.49 8.05; Si -6.23 -0.19 8.05; Si -7.43 2.27 6.58; Rh 4.04 -3.90 -8.62; Rh 1.35 5.46 -8.62; Rh -5.41 -1.55 -8.62; Rh -5.36 2.96 -8.37; N -4.47 4.91 8.02; Si 6.01 -5.48 6.57; N -8.73 5.37 2.26; N 0.00 0.01 -10.56; Si 1.77 0.20 -10.45; Si -0.72 -1.63 -10.45; Si -1.06 1.44 -10.45; N 4.26 2.44 9.51; N -0.03 -4.91 9.51; N -4.25 2.48 9.51; N -6.96 1.41 8.02; N 2.45 -1.34 -10.48; N -2.40 -1.45 -10.48; N -0.07 2.81 -10.48; Rh -4.01 5.39 -8.54; Rh -6.78 0.78 -8.54; Rh -9.42 5.38 -1.84; N -0.20 -2.48 10.87; N 2.25 1.08 10.87; N -2.06 1.42 10.87; Rh 8.07 -4.65 -6.22; N 9.20 -5.23 3.72; Rh -8.08 4.70 -6.28; Si 5.68 -2.45 9.46; Si 8.46 -3.68 6.57; Rh 6.71 -3.87 -8.34; N -0.26 -4.87 -10.34; N 4.35 2.23 -10.34; N -4.10 2.66 -10.34; N -8.74 5.31 5.13; Si -4.98 4.08 9.47; Si -7.76 5.30 6.58; Si 2.92 -2.28 10.94; Si -3.44 -1.39 10.94; Si 0.51 3.68 10.94; Rh 9.40 -5.44 -4.03; N 4.25 -5.29 9.50; N 6.72 -1.03 9.50; Si 0.46 -4.08 10.99; Si 3.30 2.45 10.99; Si -3.77 1.65 10.99; N 2.21 -3.88 11.04; N 2.25 3.86 11.04; N -4.47 0.03 11.04; Rh -6.61 5.53 -8.37; N 4.67 -2.46 10.87; N -4.47 -2.81 10.87; N -0.21 5.28 10.87; Si 5.63 -2.48 -10.43; Rh -8.21 3.16 -8.37; Si -4.93 4.21 -10.38; Si -7.42 2.27 9.47; N 6.71 -3.87 9.48; N -6.72 3.88 9.49; N 4.31 -5.21 -10.34; N 6.76 -1.12 -10.34; Si 6.00 -5.48 9.45; N 9.19 -5.29 6.60; Si 3.27 -5.25 10.97; Si 2.91 5.47 10.97; Si -6.20 -0.21 10.97; N -4.49 5.00 10.87; Si -7.34 2.16 -10.38; N -6.88 1.39 10.87; N -8.74 5.32 8.02; N 6.71 -3.87 -10.47; N -6.72 3.88 -10.47; Si 8.46 -3.69 9.46; Si 6.05 -5.51 -10.43; Si -7.77 5.30 9.47; Rh -9.38 5.48 -8.54; Si 8.46 -3.63 -10.43; Si -7.91 5.28 -10.38; N 9.17 -5.30 9.50; N 9.07 -5.29 -10.34; N -8.80 5.26 10.87"}, "run_times": ["relaxations with the learned potential PET-MAD, which propose the guest's sites, 3 runs (108 to 293 atoms): 82 to 1,257 s each on 16 vCPUs (AMD EPYC, Intel Xeon).", "r²SCAN relaxation, 4 runs (108 to 109 atoms): 135 to 411 s each on 8 vCPUs (AMD EPYC, Intel Xeon).", "r²SCAN single point, with a search for lower electronic states, in the DFT code, 15 runs (108 to 294 atoms): 35 to 333 s each on one H200.", "PBEsol stresses of the perfect crystal, for its lattice, in the DFT code (1 atoms): 6 s on 16 vCPUs (AMD EPYC).", "PBEsol single point, with a search for lower electronic states, in the DFT code, 7 runs (108 to 294 atoms): 30 to 79 s each on one H200.", "PBEsol single point, with a search for lower electronic states, in the DFT code (108 atoms): 25 s on one H100.", "RPBE stresses of the perfect crystal, for its lattice, in the DFT code (1 atoms): 5 s on 16 vCPUs (AMD EPYC).", "RPBE single point, with a search for lower electronic states, in the DFT code, 8 runs (108 to 294 atoms): 24 to 97 s each on one H200.", "r²SCAN relaxation, 2 runs (293 atoms): 298 to 489 s each on 16 vCPUs (AMD EPYC).", "r²SCAN relaxation, 16 runs (293 to 294 atoms): 15 to 26 s each on one H200."]}